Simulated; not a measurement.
{"material": "amorphous SiO₂/largely crystalline HfO₂ with an oxide layer of 75% Ac and 25% Gd", "family": "dipole layers between amorphous silica and largely crystalline hafnia", "design": {"dopant": "Gd", "codopant": "Ac", "share": 75}, "added_cations_1e14_per_cm2": {"Ac": 5.44, "Gd": 1.81}, "method": "Learned potentials made this structure. NEP89 quenched the two films, and PET-MAD relaxed them, and then, with every mass set to 25 u, melted the middle of the stack at 5000 K, held it at 3200 K for 4.5 ps, cooled it to 1400 K in 9 ps and then to 100 K, and relaxed it. r²SCAN in VASP at 420 eV (PAW, Γ point, dipole correction) then relaxed it for up to 12 steps, towards 0.12 eV/Å. Atoms tagged 0 stayed where the potentials put them, and those tagged 2 moved as one body. A threshold shift is the vacuum step of a blank, which is the same stack with a layer of HfO₂, less this stack's. The learned potential is poor for open 4f shells, so it melted Y in place of Gd, and only the DFT relaxation tells the two apart. There Gd is trivalent, with its 4f electrons held in the core, so their levels are left out of the gap. Our DFT code has no PAW file of Eu, Gd or Yb with 4f in the core, so VASP calculated these cells. The undoped ones are our DFT code's.", "check_against_measurements": "This method missed its check: for six elements, differences between mean shifts were 0.32 V off, where 0.25 was allowed and predicting no change gives 0.44. That supports a large change's direction, and not its size. The other quantities are unchecked. No measured shift was compared for Ac. Measured with Gd alone, in other stacks: about −0.35 V from a cap of unknown dose, though +0.11 V without the gate's silicon overlayer (Caraveo-Frescas et al., Applied Physics Letters, 2012).", "limits": "There is no silicon channel, gate metal or fixed charge, and the layer was put at the interface by hand. The potentials have no explicit long-range electrostatics. PET-MAD's energies favour large dipoles more than r²SCAN's do, so it probably exaggerates differences between layers. The slab's free faces can set its gap. The melt's height is fixed by an assumed volume for each oxide, which the added thickness mostly repeats.", "note": "This is one small glass. Its step scatters from glass to glass by 0.6 to 1.2 V, depending on the layer, so only the mean of many is a prediction. A state's shares are of its weight inside VASP's PAW spheres, and another division would give other shares.", "zero_of_the_shifts": "The blank only adds HfO₂ to HfO₂, which should shift nothing, yet its vacuum step lies 0.26 ± 0.05 V from that of the stack with no layer, for an unknown cause. So the zero of these shifts is unsure by about that much, and those from the blank were mostly more negative than the measured ones.", "threshold_shift_of_all_cells_V": {"mean": -0.62, "standard_error": 0.065, "cells": 128, "mean_from_the_stack_with_no_layer": -0.355}, "r2SCAN": {"vacuum_step_hafnia_less_silica_eV": -0.598, "slab_gap_eV": 3.809, "highest_filled_state_shares": {"Si": 0.0, "O": 0.88, "Hf": 0.01, "Ac": 0.05, "Gd": 0.06}, "lowest_empty_state_shares": {"Si": 0.0, "O": 0.18, "Hf": 0.81, "Ac": 0.0, "Gd": 0.0}, "threshold_shift_V": -0.253, "largest_force_left_eV_per_angstrom": 0.632, "dopants": {"Ac": {"effective_coordination_number": 5.39, "oxygen_bond_angstrom": 2.511, "share_of_its_oxygens_on_Si": 0.29, "share_of_its_oxygens_on_Hf": 0.65}, "Gd": {"effective_coordination_number": 4.46, "oxygen_bond_angstrom": 2.291, "share_of_its_oxygens_on_Si": 0.44, "share_of_its_oxygens_on_Hf": 0.44}}, "Si_O_Si_bridges": 45, "oxygens_on_one_Si": 6, "O_O_bonds": 0}, "structure_from_the_learned_potentials": {"cell_angstrom": [10.5, 10.5, 30.0], "elements": "Si O Si O O O O O O Si O O O O Si Si O Si O Si O O O O Si O Si Si O O Si O O Si Si Si O O O Si O Si O O O Si Si Si Si O O O O O O O O O O O Si Si O O Si O O Si O O O O O O O Hf Hf O O Hf O O O Hf O O Hf O Hf O O Hf O Hf O O Hf Hf O O Hf O O Hf O O O O Hf Hf Hf O O O O O Hf O Hf O O O O O O O O Hf Hf O O O Hf Hf Hf O O O O O O Hf Hf O O O Ac Ac O Ac O O Ac O O O Ac Ac O O Gd O O Gd", "tags": "00010100001101010001111001111001111101100101001000011001000111011110001111212111112121212121211111221211212122221112212222211211122122121222122211111111111111111111", "positions_angstrom": [[9.522, 5.212, 6.565], [1.116, 10.161, 7.775], [8.882, 2.516, 6.558], [2.508, 2.044, 11.968], [2.77, 6.05, 5.732], [8.156, 3.096, 12.47], [8.828, 3.955, 5.781], [6.67, 3.954, 9.131], [2.35, 8.626, 5.85], [1.227, 9.735, 6.185], [0.528, 7.882, 13.161], [9.245, 5.491, 12.516], [7.623, 1.512, 6.291], [4.682, 8.26, 10.276], [9.323, 7.994, 6.504], [3.359, 4.41, 9.298], [2.025, 3.406, 5.47], [4.542, 7.228, 9.015], [2.175, 1.933, 7.52], [2.661, 0.534, 11.427], [8.484, 1.328, 10.58], [0.18, 1.262, 9.312], [6.481, 6.345, 14.428], [5.944, 7.46, 8.196], [6.15, 8.318, 6.817], [4.028, 10.286, 11.91], [8.169, 6.58, 11.766], [9.941, 8.006, 9.639], [2.747, 0.601, 9.804], [8.635, 5.38, 7.932], [1.447, 2.0, 6.063], [8.014, 7.842, 12.824], [6.133, 2.151, 11.102], [6.71, 7.828, 13.858], [9.323, 4.011, 11.797], [1.81, 3.506, 11.74], [1.71, 0.561, 5.342], [4.293, 3.154, 9.653], [5.378, 8.192, 12.911], [3.375, 7.465, 6.3], [9.518, 6.581, 5.722], [7.522, 1.67, 11.838], [7.717, 8.217, 6.397], [4.179, 5.779, 9.722], [3.365, 7.484, 7.926], [2.111, 4.739, 6.446], [1.365, 8.378, 11.891], [8.258, 4.146, 8.907], [6.875, 0.624, 7.457], [3.033, 4.495, 7.741], [9.944, 7.774, 8.01], [4.414, 4.803, 17.119], [0.235, 3.3, 12.025], [5.924, 9.937, 6.909], [8.842, 2.826, 8.156], [9.589, 9.516, 10.072], [4.935, 7.755, 5.845], [0.576, 4.932, 6.944], [10.242, 9.147, 5.816], [0.875, 7.788, 10.434], [9.23, 0.455, 9.452], [5.812, 2.651, 9.586], [5.98, 1.523, 8.449], [8.848, 7.069, 10.382], [4.315, 8.692, 11.791], [9.085, 4.278, 10.255], [6.783, 5.839, 11.598], [1.67, 0.915, 8.673], [10.326, 1.927, 6.186], [8.086, 10.448, 8.302], [2.064, 4.114, 10.238], [1.44, 10.041, 11.892], [7.769, 8.225, 19.814], [8.187, 5.749, 16.851], [1.416, 4.648, 24.653], [3.113, 7.893, 20.472], [8.421, 6.093, 23.123], [5.094, 5.542, 21.024], [8.367, 5.671, 20.983], [9.548, 7.525, 20.45], [1.711, 5.575, 17.164], [1.664, 1.1, 21.001], [6.664, 2.257, 22.647], [3.402, 1.971, 20.413], [1.409, 2.204, 24.59], [6.675, 5.076, 18.995], [3.164, 3.5, 24.229], [1.351, 6.544, 20.822], [6.666, 3.507, 24.234], [3.294, 6.522, 18.979], [4.919, 9.899, 24.65], [4.447, 3.187, 15.916], [10.162, 7.5, 22.632], [4.576, 4.936, 19.16], [8.22, 0.422, 21.045], [0.038, 3.774, 18.766], [6.621, 9.727, 20.581], [3.391, 6.742, 16.663], [6.669, 10.227, 22.836], [8.422, 9.905, 24.647], [6.714, 2.133, 18.491], [3.169, 4.971, 22.838], [2.83, 3.969, 19.732], [6.834, 4.269, 20.921], [10.165, 10.226, 22.826], [5.36, 3.058, 19.778], [3.164, 2.25, 22.642], [10.294, 9.142, 19.649], [4.919, 0.842, 23.127], [10.169, 8.754, 24.216], [1.416, 0.838, 23.115], [10.157, 2.254, 22.636], [4.942, 0.739, 21.026], [2.79, 2.374, 15.491], [9.995, 6.383, 18.88], [8.417, 2.212, 24.599], [4.919, 6.09, 23.126], [2.335, 4.61, 12.776], [3.17, 8.752, 24.22], [6.679, 7.505, 22.641], [3.172, 7.498, 22.637], [3.171, 10.223, 22.829], [4.913, 4.651, 24.658], [9.512, 1.643, 15.058], [5.128, 7.765, 17.068], [1.418, 7.457, 24.585], [2.323, 9.116, 19.24], [1.353, 5.305, 19.087], [8.661, 4.744, 18.51], [8.428, 7.461, 24.598], [6.668, 4.978, 22.844], [9.456, 8.734, 16.646], [8.416, 0.846, 23.121], [1.418, 6.085, 23.119], [0.589, 9.105, 17.771], [4.912, 2.208, 24.603], [6.625, 0.171, 18.759], [4.924, 7.458, 24.596], [8.418, 4.655, 24.654], [10.167, 4.972, 22.833], [4.89, 8.677, 20.136], [6.674, 8.755, 24.226], [10.164, 3.501, 24.225], [1.42, 9.899, 24.64], [7.104, 8.844, 15.044], [5.505, 3.679, 14.351], [10.136, 1.275, 19.934], [0.666, 2.658, 16.371], [0.491, 0.516, 17.67], [4.783, 5.38, 12.866], [2.251, 8.448, 16.68], [7.504, 0.575, 12.961], [4.157, 9.974, 17.792], [3.247, 1.421, 18.593], [8.135, 3.075, 17.342], [2.93, 7.871, 12.104], [8.006, 4.057, 15.01], [9.208, 10.036, 14.317], [8.073, 3.04, 19.895], [3.248, 6.208, 14.775], [1.137, 5.92, 14.151], [10.33, 4.54, 15.027], [5.561, 1.895, 16.882], [7.438, 7.748, 17.061]]}, "structure_after_r2SCAN": {"cell_angstrom": [10.5, 10.5, 30.0], "elements": "Si O Si O O O O O O Si O O O O Si Si O Si O Si O O O O Si O Si Si O O Si O O Si Si Si O O O Si O Si O O O Si Si Si Si O O O O O O O O O O O Si Si O O Si O O Si O O O O O O O Hf Hf O O Hf O O O Hf O O Hf O Hf O O Hf O Hf O O Hf Hf O O Hf O O Hf O O O O Hf Hf Hf O O O O O Hf O Hf O O O O O O O O Hf Hf O O O Hf Hf Hf O O O O O O Hf Hf O O O Ac Ac O Ac O O Ac O O O Ac Ac O O Gd O O Gd", "tags": "00010100001101010001111001111001111101100101001000011001000111011110001111212111112121212121211111221211212122221112212222211211122122121222122211111111111111111111", "positions_angstrom": [[9.522, 5.212, 6.565], [1.116, 10.161, 7.775], [8.882, 2.516, 6.558], [2.484, 2.052, 11.951], [2.77, 6.05, 5.732], [8.145, 3.113, 12.398], [8.828, 3.955, 5.781], [6.67, 3.954, 9.131], [2.35, 8.626, 5.85], [1.227, 9.735, 6.185], [0.489, 7.896, 13.151], [9.261, 5.529, 12.478], [7.623, 1.512, 6.291], [4.655, 8.312, 10.22], [9.323, 7.994, 6.504], [3.353, 4.417, 9.304], [2.025, 3.406, 5.47], [4.542, 7.228, 9.015], [2.175, 1.933, 7.52], [2.639, 0.543, 11.428], [8.454, 1.348, 10.526], [0.176, 1.262, 9.296], [6.493, 6.5, 14.49], [5.944, 7.46, 8.196], [6.15, 8.318, 6.817], [4.009, 10.3, 11.897], [8.153, 6.58, 11.74], [9.926, 8.0, 9.642], [2.742, 0.603, 9.798], [8.635, 5.38, 7.932], [1.447, 2.0, 6.063], [7.982, 7.89, 12.74], [6.114, 2.14, 11.089], [6.669, 7.928, 13.755], [9.324, 4.046, 11.785], [1.788, 3.522, 11.75], [1.71, 0.561, 5.342], [4.286, 3.151, 9.615], [5.34, 8.198, 12.83], [3.375, 7.465, 6.3], [9.518, 6.581, 5.722], [7.518, 1.673, 11.807], [7.717, 8.217, 6.397], [4.188, 5.781, 9.711], [3.365, 7.484, 7.926], [2.111, 4.739, 6.446], [1.343, 8.365, 11.886], [8.258, 4.146, 8.907], [6.875, 0.624, 7.457], [3.033, 4.495, 7.741], [9.944, 7.774, 8.01], [4.254, 4.618, 17.026], [0.207, 3.268, 11.941], [5.924, 9.937, 6.909], [8.842, 2.826, 8.156], [9.585, 9.517, 10.065], [4.935, 7.755, 5.845], [0.576, 4.932, 6.944], [10.242, 9.147, 5.816], [0.853, 7.774, 10.426], [9.228, 0.456, 9.449], [5.802, 2.651, 9.584], [5.98, 1.523, 8.449], [8.808, 7.075, 10.343], [4.269, 8.709, 11.74], [9.089, 4.306, 10.236], [6.755, 5.857, 11.604], [1.67, 0.915, 8.673], [10.326, 1.927, 6.186], [8.086, 10.448, 8.302], [2.067, 4.13, 10.242], [1.419, 10.035, 11.859], [7.676, 8.066, 19.984], [8.12, 5.249, 16.699], [1.215, 4.515, 24.508], [2.984, 7.675, 20.339], [8.22, 5.96, 22.978], [4.904, 5.457, 20.887], [8.198, 5.521, 20.893], [9.45, 7.304, 20.336], [1.552, 5.434, 16.982], [1.474, 0.97, 20.872], [6.463, 2.124, 22.502], [3.192, 1.835, 20.272], [1.208, 2.071, 24.445], [6.55, 4.874, 18.862], [2.963, 3.367, 24.084], [1.185, 6.36, 20.689], [6.465, 3.374, 24.089], [3.143, 6.316, 18.838], [4.718, 9.766, 24.505], [4.476, 3.035, 15.82], [9.962, 7.367, 22.487], [4.45, 4.755, 19.051], [7.996, 0.326, 20.918], [-0.015, 3.556, 18.654], [6.466, 9.506, 20.524], [3.323, 6.576, 16.607], [6.468, 10.094, 22.691], [8.22, 9.772, 24.502], [6.606, 1.876, 18.533], [2.968, 4.838, 22.693], [2.696, 3.819, 19.612], [6.67, 4.145, 20.812], [9.964, 10.093, 22.681], [5.211, 2.912, 19.717], [2.962, 2.117, 22.497], [10.13, 8.895, 19.437], [4.718, 0.708, 22.982], [9.968, 8.621, 24.071], [1.215, 0.705, 22.97], [9.956, 2.121, 22.491], [4.708, 0.606, 20.896], [2.888, 2.187, 15.285], [9.837, 6.106, 18.78], [8.216, 2.079, 24.454], [4.718, 5.956, 22.981], [2.272, 4.611, 12.81], [2.969, 8.619, 24.075], [6.478, 7.372, 22.496], [2.971, 7.365, 22.492], [2.97, 10.09, 22.684], [4.712, 4.518, 24.513], [9.607, 1.473, 15.011], [5.05, 7.546, 16.994], [1.217, 7.324, 24.44], [2.176, 8.872, 19.118], [1.222, 5.143, 18.926], [8.567, 4.441, 18.427], [8.227, 7.328, 24.453], [6.467, 4.845, 22.699], [9.453, 8.289, 16.397], [8.216, 0.712, 22.976], [1.217, 5.952, 22.974], [0.488, 8.82, 17.61], [4.71, 2.074, 24.458], [6.44, -0.072, 18.699], [4.723, 7.325, 24.451], [8.217, 4.522, 24.509], [9.966, 4.839, 22.688], [4.726, 8.512, 20.043], [6.473, 8.622, 24.081], [9.963, 3.368, 24.08], [1.218, 9.766, 24.495], [7.039, 8.953, 14.928], [5.569, 3.594, 14.328], [9.948, 1.035, 19.751], [0.828, 2.416, 16.371], [0.366, 0.205, 17.444], [4.764, 5.356, 12.939], [2.196, 8.242, 16.583], [7.546, 0.611, 12.955], [4.082, 9.795, 17.731], [3.045, 1.291, 18.443], [8.152, 2.612, 17.45], [2.906, 7.869, 12.054], [8.102, 3.338, 15.019], [9.28, 9.836, 14.275], [7.937, 2.904, 19.898], [3.236, 6.135, 14.716], [1.017, 5.871, 14.307], [10.369, 4.187, 14.904], [5.555, 1.788, 16.863], [7.305, 7.288, 16.58]]}, "run_times": ["melt and quench of 2 cells with the learned potential PET-MAD, 64 runs (164 atoms): 2,941 to 5,178 s each on 4 vCPUs (AMD EPYC, Intel Xeon).", "r²SCAN relaxation in VASP, 128 runs (164 atoms): 1,108 to 4,688 s each on 16 vCPUs (AMD EPYC, Intel Xeon).", "HSE06 single point in VASP, 4 runs (164 atoms): 1,620 to 2,258 s each on 16 vCPUs (AMD EPYC, Intel Xeon)."]}